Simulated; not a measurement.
{"formula": "SiO2", "space_group": "C2/c", "property": "point defect", "of": {"defect": "S on O's site", "site": ["O", "8f", 0.209, 0.4617, 0.977]}, "method": {"name": "r²SCAN supercell at one k-point, searched from several starting structures in PBEsol, relaxed in VASP, given its energies by single points in our DFT code, corrected for its size, and set against HSE06's band edges", "program": "VASP 6.6.1 for the supercells' structures, with our DFT code for their energies, our DFT code for the band edges and the permittivity, and pydefect 0.10.1 for the correction", "known_error": "This sort of defect wasn't checked systematically, but donors' levels deeper than 0.1 eV were 0.4 eV from measured ones on average, and anion vacancies' 0.6 eV; formation energies were 0.5 eV off for Schottky and Frenkel pairs, nearly all in halides, and a like calculation of neutral oxygen vacancies was 0.8 eV off. All those tests but the oxygen vacancies' had VASP's energies for the supercells, and not our DFT code's. The cells weren't relaxed again in our DFT code, which would usually change the energies only slightly. A capture's relaxation and emission peak are more sensitive to that."}, "notes": ["The remaining notes are on the crystal's structure and ground state.", "The measured crystal that matches it was made under high pressure, and may be only metastable at normal pressure.", "A real form can lie above another if it is made at high pressure or temperature. DFT can also misrank two forms, as r²SCAN puts rutile above anatase, and hcp Co above bcc.", "The gap in r²SCAN is typically 20 to 30% too narrow, by our tests."], "caution": "Some of these results are doubtful; see the notes after them.", "structure": {"cell": {"a": 7.148, "b": 12.396, "c": 7.134, "beta": 119.56}, "sites": [["Si", "8f", 0.1822, 0.1415, 0.0725], ["Si", "8f", 0.216, 0.4081, 0.4588], ["O", "4c", 0.25, 0.25, 0], ["O", "4e", 0, 0.3659, 0.25], ["O", "8f", 0.0759, 0.1261, 0.5606], ["O", "8f", 0.209, 0.4617, 0.977], ["O", "8f", 0.2343, 0.3536, 0.6721]], "relaxed_in": "r²SCAN", "starting_structure": "a measured one from the Crystallography Open Database"}, "values": {"host_band_gap_eV": 7.71, "stable_charges": null, "transition_levels": [{"charges": "+2/+1", "above_valence_band_eV": 0.53, "below_conduction_band_eV": 7.17}, {"charges": "+1/0", "above_valence_band_eV": 1.7, "below_conduction_band_eV": 6.01}], "formation_energy_with_fermi_level_at_valence_band_top_eV": {"+2": null, "+1": -0.5, "0": 1.2}, "formation_energy_with_fermi_level_in_mid_gap_eV": 1.2, "growth_for_these_energies": {"favours_the_defect": "most", "chemical_potentials_from_elements_at_0_K_eV": {"S": 0.0, "O": -3.37}, "in_equilibrium_with": ["solid SiS₂ from the Materials Project"]}, "unpaired_electrons": {"+2": null, "+1": 1, "0": 0}, "capture_of_a_carrier": {"charge_before": 1, "captures": "electron", "zero_phonon_line_eV": 6.01, "relaxation_energy_eV": 1.24, "mean_phonon_energy_meV": 81, "huang_rhys_factor": null, "classical_barrier_to_nonradiative_capture_eV": null, "emission_peak_if_radiative_eV": 4.77, "emission_width_at_300_K_eV": 0.78}}, "ground_state": {"method": "r²SCAN", "program": "our DFT code", "energy_above_hull_meV_per_atom": 14, "magnetic_order": "none"}, "notes_on_the_results": {"notes": ["Charges from +2 to −2 were calculated, in a supercell of 96 atoms whose images lie 11.3 Å apart. There, at one mean-value k-point, away from Γ, VASP relaxed 19 defect structures with PBEsol, and then, with r²SCAN, the best at each charge that the defect held. A relaxation stops, often at its first step in the second functional, once it is predicted to gain under 4 meV more in the first or 8 meV in the second, and that gain is counted. One that runs out of steps may have up to 50 meV left. The size correction (after Kumagai and Oba) uses a static permittivity of 5.0 to 5.2 by axis. Of three sites it is on the one that is lowest at a charge of 0, by 0.30 and 1.06 eV in PBEsol. Its other charges were started only there, and on another site its levels may differ. Of the five sites that O has, only three were calculated.", "Aligned by the mean electrostatic potential, HSE06's valence-band top lies 0.88 eV below r²SCAN's, and its conduction-band bottom 0.29 eV above r²SCAN's, whose gap is 6.53 eV with the supercell's settings. Unless it is said below, a deep level stays put while those edges move, so its depth changes by that edge's shift.", "The formation energies and levels are from single points in our DFT code with r²SCAN, at the same k-point, on the structures that VASP relaxed: the perfect cell's and the defect's at charges of +2, +1, 0, −1 and −2. The elements' energies are our DFT code's too, as the chemical potentials are. The structures, the spins, the orbitals that decide which states count and the relaxation that follows a capture are VASP's. So are r²SCAN's own gap and band edges above, and the energy by which the perfect crystal traps a carrier, which therefore compares only roughly with the energies here.", "At a charge of 0, it has 2 Si at 2.07 Å, where O had 2 Si at 1.62 Å, and lies 0.4 Å off the site. At a charge of +1, with one unpaired electron and 70% of the atoms' spin on one S, it has 2 Si at 2.17 Å, where O had 2 Si at 1.62 Å, and lies 0.4 Å off the site. At a charge of +2, it has 1 O at 1.78 Å, where O had 2 Si at 1.62 Å (of which 2 Si are now 2.25 to 2.29 Å away), and lies 0.7 Å off the site, and one O atom has moved 0.8 Å towards the defect's site. At a charge of −2, it has 2 Si at 2.03 to 2.18 Å, where O had 2 Si at 1.62 Å, and lies 0.3 Å off the site, and one O atom has moved 1.1 Å off its site.", "At a charge of +1 the defect can capture an electron from the conduction-band bottom, which frees 6.01 eV. The atoms then move, by 2.7 amu^½ Å in mass-weighted distance, and give 1.24 eV to phonons, so the emission peaks at 4.77 eV. Of that relaxation, 0.38 eV is the correction for the cell's size, mostly for the ions' polarisation beyond it. The motion and its forces are only those within the cell. By the forces that set off that motion, the phonons' mean energy is 81 meV. That makes the band 0.74 eV wide at half its height in the cold, and 0.78 eV at 300 K. The classical barrier to capture and the Huang–Rhys factor are too sensitive to the small forces that were left on the initial structure to be given. Any error in HSE06's gap passes into these energies. Stiff modes rule the phonons' mean energy, so a Huang–Rhys factor made from it would be a lower bound. In our tests in GaN, this method's emission peaks were 0.15 to 0.9 eV too low.", "The last two electrons at a charge of −2 were also put into the perfect crystal, with their distortion, and relaxed as the defect was. That test has VASP's energies. Their level there is 7.69 eV above the valence-band top. The defect's own level can't be set directly against that, since its size correction puts the whole charge at the guest. With the guest and the pair corrected as two point charges instead, the defect binds each electron 0.10 eV more deeply than the perfect crystal does. The crystal may also hold a deeper pair of another kind, which wasn't sought.", "At a charge of −2 the last two electrons are bound hardly more deeply, if at all, than a pair that the perfect crystal holds by itself. So they may well be the host's, and that charge isn't counted. Whether a charge more negative than 0 is stable isn't known, since that turns on an energy that this method can't give.", "These numbers aren't settled, and are only for information. With the Fermi level at the valence-band top, the formation energy came out at 9.26 eV at a charge of −1 and 16.30 eV at −2. Counted from the valence-band top, the runs put the level (0/−2) at 7.55 eV.", "O₂ is taken as no richer than at 1000 K and 1 bar, and all else is at 0 K. With the Fermi level near enough to the valence-band top its energy is below zero, so it would form until it had pushed the Fermi level back.", "The size correction reaches 1.7 eV, so the energy at a charge of +2 is less sure. The level (+2/+1) lies inside r²SCAN's own valence band, and would leave the gap if it moved with that edge to HSE06's. By this method, the last hole at a charge of +2 is bound hardly more deeply, if at all, than one that traps itself in the perfect crystal, which gains 0.60 eV with its self-interaction avoided. So it may belong or pass to the host, and that charge may not be stable. An electron that might trap itself beside it wasn't sought. Only the nearest neighbours are listed, so longer bonds may be left out. HSE06 often makes so wide a gap too narrow, by a few tenths of an eV or, in the widest, by over 2 eV, so levels may lie further from one edge or both than is given, and one just inside the true gap may be missed. The edges' error also passes into the formation energies of charged states, and of those with a shallow or localised carrier.", "With two or more holes, this defect may have a lower structure than the search found, since the atoms around it can then bond or move in more ways than were tried. So the values that this is likeliest to change aren't given, and the others are for the structures that were found.", "The remaining notes are on the crystal's structure and ground state.", "The crystal lies 14 meV per atom above another structure of this formula, a measured one (COD 9005017) in space group P3_221."]}, "run_times": {"this_property": ["Our DFT code, r²SCAN single point (24 atoms, 40 k-points): 9 s on 4 vCPUs (Intel Xeon Platinum 8488C).", "Our DFT code, HSE06 single point with band energies (24 atoms, 3×3×3 k-mesh, bands at 1 k-point): 50 s on 16 vCPUs (Intel Xeon).", "Our DFT code, r²SCAN single point with band energies (24 atoms, 4×4×4 k-mesh, bands at 4 k-points): 15 s on 4 vCPUs (Intel Xeon 6975P-C).", "Our DFT code, r²SCAN DFPT Γ-point phonons, permittivity and Born charges with their ground state (24 atoms, 40 k-points, further k-points of its own for the field's response): 2.4 min on 4 vCPUs (Intel Xeon 6975P-C).", "pydefect, finite-size charge corrections, 21 runs: 2 to 3 s each on 4 vCPUs, summing to 47 s.", "Our DFT code, r²SCAN single point, 6 runs (96 atoms, 1 k-point): from 21 s to 56 s (spin-polarised, charged cell) on 4 vCPUs (Intel Xeon), summing to 3.1 min.", "Its runs, timed or not, include those on the perfect crystal, and any on an element, but not those behind its hull of competing phases."]}}